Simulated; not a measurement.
{"formula": "RbScInTe3", "space_group": "P2_1/m", "property": "plasma frequency and Fermi velocity", "method": {"name": "r²SCAN+rVV10", "program": "The DFT code and BoltzTraP2 26.3.1", "known_error": "In our tests on 28 metals, its plasma frequencies missed the measured ones by 13% in the median and were mostly too high, most of all in the magnets Fe and FeSn, at 1.7 and 2.6 times the measured."}, "notes": ["BoltzTraP2 interpolated the bands from 384 irreducible k-points. The sums over the Fermi surface are at 300 K, without spin–orbit coupling. The plasma frequency is Drude's, unscreened. All electrons are taken to have one mean free path λ, which isn't calculated. Correlations that make electrons heavier are left out."], "structure": {"cell": {"a": 9.318, "b": 4.167, "c": 11.36, "beta": 109.07}, "sites": [["Rb", "2e", 0.2193, 0.25, 0.2759], ["Sc", "2e", 0.6346, 0.25, 0.152], ["In", "2e", 0.1227, 0.25, 0.5725], ["Te", "2e", 0.1311, 0.25, 0.8234], ["Te", "2e", 0.5945, 0.25, 0.8877], ["Te", "2e", 0.6547, 0.25, 0.4192]], "relaxed_in": "r²SCAN+rVV10", "starting_structure": "a calculated one from the Alexandria database"}, "values": {"plasma_frequency_eV": 1.63, "rms_fermi_velocity_1e5_m_per_s": 3.18, "resistivity_times_mean_free_path_1e-16_ohm_m2": 62.6, "lowest_plasma_frequency_eV": 0.48, "highest_plasma_frequency_eV": 2.36, "resistivity_times_mean_free_path_along_best_axis_1e-16_ohm_m2": 31.3, "resistivity_times_mean_free_path_along_worst_axis_1e-16_ohm_m2": 699}, "ground_state": {"method": "r²SCAN+rVV10", "program": "dft", "energy_above_hull_meV_per_atom": 60, "magnetic_order": "none"}, "notes_on_the_results": {"notes": ["The plasma frequency is 2.36 eV along b, 1.46 at 3° from [101] and 0.48 at 9° from [10−1], with a root mean square of 1.63. On their own k-mesh, these sums have 0.35 states per eV and atom at the Fermi level.", "The resistivity times λ is 31.3 × 10⁻¹⁶ Ω m² along b, 68.6 at 2° from [101] and 699 at 10° from [10−1], with a harmonic mean of 62.6.", "The remaining notes are on the crystal's structure and ground state.", "Spin–orbit coupling takes the ground state's density of states at the Fermi level from 0.34 to 0.25 per eV per atom."]}, "run_times": {"this_property": ["r²SCAN+rVV10 single point with band energies, 5 runs (12 atoms, 120 k-points): from 21 s (bands at 59 k-points) to 52 s (bands at 320 k-points) on 16 vCPUs (Intel Xeon), summing to 3.0 min.", "BoltzTraP2, band interpolation and Boltzmann transport, 3 runs (12 atoms, 3 bands): from 2 s (384 irreducible k-points) to 4 s (59 irreducible k-points) on 4 vCPUs (Intel Xeon), summing to 9 s.", "Together these used 48 vCPU-minutes."]}}